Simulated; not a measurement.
{"formula": "Mg2CdZn2Te5", "space_group": "I-4m2", "property": "point defect", "of": {"defect": "Li on Zn's site"}, "method": {"name": "HSE06 supercell at one k-point, with the atoms held where r²SCAN+rVV10 left them after a search in PBEsol, and corrected for its size", "program": "VASP 6.6.1, with our DFT code for the band gap and the permittivities, and pydefect 0.10.1 for the correction", "known_error": "Only two deep acceptors' levels were checked, which were 0.06 and 0.13 eV deeper than measured."}, "notes": ["Charges from +1 to −1 were calculated, in a supercell of 50 atoms whose images lie 9.9 Å apart. There, at one mean-value k-point, away from Γ, VASP relaxed seven defect structures with PBEsol, and then, with r²SCAN+rVV10, the best at each charge that the defect held. A relaxation stops, often at its first step in the second functional, once it is predicted to gain under 4 meV more in the first or 8 meV in the second, and that gain is counted. One that runs out of steps may have up to 50 meV left. The size correction (after Kumagai and Oba) uses a static permittivity of 8.8 to 9.2 by axis.", "Only the nearest neighbours are listed, so longer bonds may be left out.", "A shallow level's depth isn't the hybrid's own, since the model takes its mass and permittivity from the study in r²SCAN.", "The remaining notes are on the crystal's structure and ground state.", "The gap in r²SCAN+rVV10 is typically 20 to 30% too narrow, by our tests.", "With spin–orbit coupling a gap in r²SCAN+rVV10 is usually too narrow, so it needn't be nearer the real one than the gap without."], "caution": "Some of these results are doubtful; see the notes after them.", "structure": {"cell": {"a": 4.446, "c": 31.845}, "sites": [["Mg", "4e", 0, 0, 0.1979], ["Cd", "2a", 0, 0, 0], ["Zn", "4e", 0, 0, 0.4005], ["Te", "2c", 0, 0.5, 0.25], ["Te", "4f", 0, 0.5, 0.0538], ["Te", "4f", 0, 0.5, 0.6456]], "relaxed_in": "r²SCAN+rVV10", "starting_structure": "a calculated one, made by putting other elements into a structure from the Materials Project or the Crystallography Open Database and relaxing it with the learned potential PET-OMat"}, "values": {"host_band_gap_eV": 2.33, "stable_charges": [0, -1], "transition_levels": [{"charges": "0/-1", "above_valence_band_eV": 0.12, "below_conduction_band_eV": 2.21, "kind": "shallow acceptor"}]}, "ground_state": {"method": "r²SCAN+rVV10", "program": "our DFT code", "energy_above_hull_meV_per_atom": 15, "magnetic_order": "none"}, "notes_on_the_results": {"notes": ["VASP then ran HSE06 on four of the defect's structures and on the perfect cell, with the atoms held. Those are the states that were stable in r²SCAN or might become so, and the hybrid hasn't tested any other charge. The valence-band top is the perfect cell's highest level, moved by r²SCAN's step from its k-point to the true top, and the gap of 2.3 eV is HSE06's by our DFT code. These values leave out spin–orbit coupling, which narrows the ground state's gap by 0.26 eV.", "As the Fermi level rises through the gap, the defect's charge goes from 0 to −1. (0/−1) is shallow: no deeper state of its hole was found, and a hydrogen-like model with a calculated band mass of 0.7 free-electron masses binds it by roughly 0.12 eV. No positive state was found to be stable in the gap (though +1 misses by under 0.01 eV).", "Counting from the valence-band top, the study from r²SCAN+rVV10's energies, in the same gap, has (0/−1) shallow, about 0.12 eV from the valence-band top by a hydrogen-like model.", "At a charge of −1, it has 4 Te at 2.72 Å, where Zn had 4 Te at 2.66 Å.", "These further numbers aren't settled. Another state at a charge of 0 isn't counted, since some of the charge is in a band. If it is counted, then by HSE06's own states, at +1, 0 and −1, (0/−1) lies 0.13 eV above the valence-band top. The energy of so spread a hole depends on the cell. At its one k-point, the perfect crystal's highest filled level lies 0.18 eV below the valence-band top, and the hole gains up to 0.08 eV by exchange with itself."]}, "run_times": {"this_property": ["Our DFT code, r²SCAN single point, 2 runs (10 atoms): 8 s (25 k-points) and 16 s (144 k-points) on 4 vCPUs (AMD EPYC).", "Our DFT code, r²SCAN single point with band energies, 5 runs (10 atoms): from 8 s (25 k-points, bands at 6 k-points) to 22 s (25 k-points, bands at 49 k-points) on 4 vCPUs (AMD EPYC), summing to 61 s.", "Our DFT code, HSE06 single point with band energies (10 atoms, 25 k-points, bands at 1 k-point): 42 s on 16 vCPUs (AMD EPYC).", "Our DFT code, r²SCAN DFPT Γ-point phonons, permittivity and Born charges with their ground state (10 atoms, 49 k-points, 200-point k-mesh for the density and further k-points of its own for the field's response): 72 s on 16 vCPUs (AMD EPYC).", "pydefect, finite-size charge corrections, 14 runs: 2 to 3 s each on 4 vCPUs (AMD EPYC), summing to 37 s.", "Its runs, timed or not, include those on the perfect crystal, and the semilocal search for the defect's structures."]}}